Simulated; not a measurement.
{"formula": "In2(CN2)3", "space_group": "R-3c", "property": "doping limits", "method": {"name": "r²SCAN supercells of the charged native defects, at one k-point, corrected for their size, and set against HSE06's band edges", "program": "VASP 6.6.1, with our DFT code for the band edges and the permittivity, and pydefect 0.10.1 for the correction", "known_error": "Where two crystals' limits differed by 0.75 eV or more, the one with the lower value had reached the higher measured carrier density in 26 of 26 p-type pairs, mostly against three oxides, and 36 of 47 n-type ones, and in wide gaps the limits can be too hopeful by 0.7 eV or more."}, "notes": ["The limits are from vacancies of In, C and N; the vacancy of a whole CN₂ ion; interstitial In, C and N; the antisites N on C, N on In, In on N and C on N. Net charges are in brackets, with any spin. With its electrons paired, each is taken at its usual charges, or, if it has none, at growing charges of both signs, up to one that is too great for it, and beyond 4 only as far as its ions' full charges lead. Unpaired electrons are tried where one of those states has a level for them. A listed state needn't be the defect's stable one anywhere in the gap, and at a high charge may include carriers that the host traps beside it. No molecular ion was calculated as an interstitial. The supercell has 66 atoms, and its images lie 10.3 Å apart. There, at one mean-value k-point, away from Γ, VASP relaxed 72 defect structures with PBEsol, and then, with r²SCAN, each defect's best at each charge that it held. A relaxation stops, often at its first step in the second functional, once it is predicted to gain under 4 meV more in the first or 8 meV in the second, and that gain is counted. One that runs out of steps may have up to 50 meV left. The size correction (after Kumagai and Oba) uses a static permittivity of 6.3 to 14.2 by axis.", "A limit is the Fermi level at which the first of these native defects costs nothing, and says nothing of whether a dopant dissolves or is shallow.", "The remaining notes are on the crystal's structure and ground state.", "The gap in r²SCAN is typically 20 to 30% too narrow, by our tests."], "caution": "Some of these results are doubtful; see the notes after them.", "values": {"host_band_gap_eV": 3.37, "p_type_limit_above_valence_band_eV": 1.42, "n_type_limit_below_conduction_band_eV": -0.34, "growth_for_these_limits": "the one that needs the least gas"}, "structure": {"cell": {"a": 6.094, "c": 28.914}, "sites": [["In", "12c", 0, 0, 0.1638], ["C", "18e", 0.303, 0, 0.25], ["N", "36f", 0.0047, 0.3987, 0.9574]], "relaxed_in": "r²SCAN", "starting_structure": "a calculated one from the Alexandria database"}, "ground_state": {"method": "r²SCAN", "program": "our DFT code", "energy_above_hull_meV_per_atom": 0, "magnetic_order": "none"}, "notes_on_the_results": {"notes": ["Aligned by the mean electrostatic potential, HSE06's valence-band top lies 0.48 eV below r²SCAN's, and its conduction-band bottom 0.25 eV above r²SCAN's, whose gap is 2.64 eV with the supercell's settings. The chemical potentials are bounded by the crystal's competing phases, calculated in our DFT code with r²SCAN at 0 K, and by N₂ at 1000 K and 1 bar, with free energies from CODATA and the NIST-JANAF tables. Any lower form of its own formula is ignored.", "p-type limit: 1.42 eV, counted from the valence-band top into the gap. With the Fermi level there, interstitial In (3+) costs nothing. This is with chemical potentials, counted from the elements at 0 K, of −0.18 eV for In, 0.00 eV for C and −0.02 eV for N, in equilibrium with elemental C and solid InN from the Materials Project. By these energies the crystal can't form from N₂ at 1000 K and 1 bar (−1.03 eV for N), so the growth that needs the least of that gas is taken, whether or not it is the best. For p-type doping it is usually the worst.", "In that growth, with the Fermi level at the valence-band top, the formation energies, in the order in which the donors would pin it, are −4.26 eV for interstitial In (3+), −2.48 eV for interstitial In (2+, spin 1/2), −1.07 eV for interstitial In (+), −1.96 eV for the CN₂ vacancy (2+), −3.59 eV for In on N (4+), −2.22 eV for In on N (3+, spin 1/2), −1.24 eV for In on N (2+), −0.37 eV for the N vacancy (+), −0.43 eV for interstitial C (4+), −0.10 eV for N on C (+), 0.44 eV for interstitial C (3+, spin 1/2), 1.47 eV for interstitial N (3+), 0.52 eV for the CN₂ vacancy (+, spin 1/2), 1.83 eV for interstitial N (2+, spin 1/2), 1.80 eV for In on N (+, spin 1/2), 7.63 eV for N on In (3+, spin 1/2), 2.67 eV for interstitial N (+), 7.47 eV for N on In (2+, spin 1) and 7.28 eV for N on In (+, spin 1/2). Where a defect costs more at a greater charge, by these energies it never takes that charge with the Fermi level in the gap. For a lower form of N on In (2+, spin 1) there is only a rough estimate from PBEsol, by which it would pin the Fermi level later. Interstitial In (3+) has 6 N at 2.29 Å.", "n-type limit: −0.34 eV, counted from the conduction-band bottom into the gap, and so inside the band. Only with the Fermi level there would the In vacancy (3−) cost nothing. In a gap this wide, the error in that edge leaves it open whether n-type doping is hindered. This is in the same growth.", "In that growth, with the Fermi level at the conduction-band bottom, the formation energies, in the order in which the acceptors would pin it, are 1.02 eV for the In vacancy (3−), 1.85 eV for interstitial N (3−), 2.46 eV for the C vacancy (3−, spin 1/2), 3.47 eV for the C vacancy (4−), 3.00 eV for the N vacancy (3−), 2.36 eV for interstitial N (2−, spin 1/2), 5.13 eV for N on In (4−), 2.76 eV for the In vacancy (2−, spin 1/2), 1.46 eV for C on N (−), 3.17 eV for the N vacancy (2−, spin 1/2), 4.00 eV for In on N (2−), 2.34 eV for interstitial N (−), 2.64 eV for the N vacancy (−), 5.57 eV for N on In (2−), 4.18 eV for In on N (−, spin 1/2) and 5.77 eV for N on In (−, spin 1/2). Where a defect costs more at a greater charge, by these energies it never takes that charge with the Fermi level in the gap. For a lower form of the N vacancy (2−, spin 1/2), a lower form of N on In (2−) and a lower form of N on In (4−) there is only a rough estimate from PBEsol, by which each would pin the Fermi level later. Around the In vacancy (3−), its 6 nearest N (at first 2.21 to 2.27 Å away) move about 0.25 Å outwards.", "HSE06 often falls short in a gap this wide. DD-RSH-CAM, a hybrid whose exact exchange follows the crystal's screening in r²SCAN, puts the band edges 4.7 eV apart, by our DFT code and without spin–orbit coupling. With its edges in place of HSE06's, the same defects would give a p-type limit of 2.15 eV and an n-type limit of 0.26 eV. In our tests on four oxides and nitrides, published n-type limits lay within about 0.2 eV of DD-RSH-CAM's, and three p-type ones between the two hybrids'.", "The N vacancy (3+), the N vacancy (2+), N on In (4+), In on N (6+) and In on N (5+) are left out, since each doesn't hold that charge here, and takes electrons from the valence band or from distant atoms. N on In (6−), N on In (3−), In on N (4−) and In on N (3−) are left out, since each doesn't hold that charge here, and gives electrons to the conduction band or to distant atoms. Whether a defect holds a charge was tested only in PBEsol or r²SCAN, so a state that is left out might be held with the Fermi level between r²SCAN's band edge and HSE06's. The n-type limit lies beyond r²SCAN's own band edge, so such a state could pin the Fermi level sooner. A hole or an electron in a wide orbital that is made of a band's own states is taken to move with that band's edge from r²SCAN to HSE06. The formation energies above include that change, which is 0.95 eV for N on In (2+, spin 1), 0.95 eV for N on In (3+, spin 1/2), 0.48 eV for N on In (+, spin 1/2), 0.25 eV for In on N (+, spin 1/2), 0.25 eV for the N vacancy (2−, spin 1/2) and 0.25 eV for In on N (−, spin 1/2)."]}, "run_times": {"this_property": ["Our DFT code, r²SCAN single point (22 atoms, 32 k-points): 6 s on 4 vCPUs (Intel Xeon Platinum 8375C).", "Our DFT code, HSE06 single point with band energies (22 atoms, 32 k-points, bands at 1 k-point): 28 s on 16 vCPUs (AMD EPYC).", "Our DFT code, r²SCAN single point with band energies (22 atoms, 64 k-points, bands at 4 k-points): 2 s on one H100 GPU.", "Our DFT code, r²SCAN DFPT Γ-point phonons, permittivity and Born charges with their ground state (22 atoms, 49 k-points, further k-points of its own for the field's response): 2.1 min on 4 vCPUs (AMD EPYC).", "pydefect, finite-size charge corrections, 111 runs: 2 to 3 s each on 4 vCPUs, summing to 4.0 min.", "Our DFT code, r²SCAN DFPT permittivity and Born charges with their ground state (22 atoms, 49 k-points, further k-points of its own for the field's response): 22 s on 16 vCPUs (AMD EPYC).", "Our DFT code, RPA@r²SCAN dielectric matrix at one q-point with its ground state (22 atoms, 4 k-points, 1,293 empty bands, 150 eV screening cutoff): 50 s on 16 vCPUs (Intel Xeon).", "Our DFT code, DD-RSH-CAM single point (22 atoms, 32 k-points): 29 s on 16 vCPUs (AMD EPYC).", "Our DFT code, DD-RSH-CAM's screened stand-in single point with band energies (22 atoms, 32 k-points, bands at 1 k-point): 35 s on 16 vCPUs (AMD EPYC).", "Its runs, timed or not, include those on the perfect crystal, and any on an element, but not those behind its hull of competing phases."]}}